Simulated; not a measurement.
{"formula": "Hf5Fe4Co", "space_group": "P4/mmm", "property": "magnetocrystalline anisotropy and orbital moments", "method": {"name": "r²SCAN with spin–orbit coupling, in the projected form, by second variation, summed by tetrahedra", "program": "dft", "known_error": "On 20 ferromagnetic metals in our tests, given their measured structures and orders, it had the measured easy direction for 16 and the anisotropy constant within a factor of two for 10, but another order can reverse its sign. r²SCAN has no unique form for spins that can tilt. On 60 random magnets with small cells, in the DFT code but with smearing, older PAW data and coarser k-meshes, the spin–orbit part in its multicollinear form, which we trust less, differed from the projected form's by a median of 21%, and had the other sign for 6. In the projected form, second variation came within 10% of self-consistent runs for 56 of the 58 of those that had both."}, "notes": ["With so heavy an element, second variation can be a third off a self-consistent result.", "The anisotropy is for 0 K, and includes the dipolar energy. We haven't tested the orbital moments against measurements.", "The remaining notes are on the crystal's structure and ground state.", "r²SCAN puts the magnetic metals Cr, Fe and Co too low in energy beside many of their compounds, so one that has been made can seem unstable, most of all where that element is among its competing phases.", "r²SCAN can give a metal moments that are too large, or that the real one lacks, and can choose the wrong order."], "caution": "The crystal's structure or ground state is in some doubt; see the notes after the results.", "values": {"anisotropy_constant_MJ_per_m3": 1.77, "anisotropy_energy_meV_per_magnetic_atom": 0.34, "easy_axis": "b", "hard_axis": "c", "direction_is_clear_of_the_k_point_error": true, "orbital_moments_μB": {"spins along b": {"Fe1": 0.007, "Fe2": 0.008, "Co": 0.062}, "spins along a": {"Fe1": 0.005, "Fe2": 0.006, "Co": 0.06}}}, "structure": {"cell": {"a": 3.133, "c": 15.803}, "sites": [["Hf", "1a", 0, 0, 0], ["Hf", "2g", 0, 0, 0.1985], ["Hf", "2g", 0, 0, 0.3975], ["Fe", "2h", 0.5, 0.5, 0.0997], ["Fe", "2h", 0.5, 0.5, 0.2995], ["Co", "1d", 0.5, 0.5, 0.5]], "relaxed_in": "r²SCAN", "starting_structure": "a calculated one from the Alexandria database"}, "ground_state": {"method": "r²SCAN", "program": "dft", "energy_above_hull_meV_per_atom": 51, "magnetic_order": "antiferromagnetic"}, "notes_on_the_results": {"notes": ["In the calculated order, spins are opposed in half of the Co–Co pairs at 3.13 Å and in half of the Fe1–Fe1 pairs at 3.13 Å. An element's sites are numbered as they come in the structure. The real crystal's pattern can be another.", "Spin–orbit coupling is added to the collinear state by second variation. In r²SCAN the spin moments within atomic spheres are Fe1 ±1.06, Fe2 ±1.11, Co ±1.36 μB. The magnetic atoms are taken to be those of Fe1, Fe2 and Co.", "The easiest direction is b. Spins along a cost 0.342 meV per magnetic atom more, and along c, the hardest, 0.355. The barrier between the first two is K = 1.77 MJ/m³, to within about 0.05 from the k-points and how they are summed. The order has less symmetry than the crystal, and this is for the domain whose spins are reversed by the shortest step along b and kept by that along a.", "In meV per magnetic atom, the energy along a less that along b is made of +0.347 from spin–orbit coupling in second variation with smearing, +0.005 from removing the smearing and −0.010 from the dipolar fields between the atoms (without a sample's shape). Half the change in each element's spin–orbit energy is Hf +0.348, Fe +0.003, Co −0.013. That splits what two elements cause together equally between them, and would add up to the first part if second order were exact.", "Orbital moments are means over a site's atoms, projected on orthogonalised (Löwdin) atomic orbitals, in second variation, and positive where parallel to the atom's spin.", "The dipolar part is summed over the spin density of the run without spin–orbit coupling. It leaves out each atom's field on itself, taking an atom to be all the points that lie nearest to it. With touching spheres as the atoms, it would be −0.009 meV per magnetic atom, in place of −0.010.", "In its projected form, r²SCAN sees the spin density only along the direction that is being tested, so a tilt of the spins away from that direction has no exchange field.", "The finest k-mesh has 960 points. The directions' energies are summed on it by tetrahedra, which have no smearing but converge more slowly with the k-mesh. The density, the spin and orbital moments and the elements' shares have a Gaussian smearing of 0.1 eV. The PAW data and the cutoff, of 561 eV, are the defaults of the DFT code.", "The remaining notes are on the crystal's structure and ground state.", "In its magnetic order, a distortion strains the crystal by up to 0.7%, which is averaged out in the structure that is given."]}, "run_times": {"this_property": ["r²SCAN single point (20 atoms, 120 k-points, spin-polarised): 2.1 min on 16 vCPUs (Intel Xeon).", "NumPy and SciPy, dipolar sum over the spin density: 15 s on 16 vCPUs (Intel Xeon).", "r²SCAN single point with force-theorem magnetic anisotropy, continued from the converged state (20 atoms, 120 k-points, 960-point k-mesh for the non-self-consistent bands, spin-polarised): 15 min on 16 vCPUs (Intel Xeon).", "Together these used 4.7 vCPU-hours."]}}